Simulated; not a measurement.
{"formula": "Ag2Zr(PO4)2", "space_group": "P-3", "property": "spin–orbit splittings at the band edges", "method": {"name": "r²SCAN with spin–orbit coupling", "program": "dft", "known_error": "In our tests on 11 semiconductors with no atom heavier than tellurium, r²SCAN's split-off energies were typically 5% under the measured ones (in Carrier and Wei, arXiv:cond-mat/0403409), while its gaps are usually too narrow, and its spin splittings have had only one test against measurement (Sakano et al., arXiv:1205.3005)."}, "notes": ["The bands, and so the gap, were made self-consistent with spin–orbit coupling, with no atom moved.", "The crystal has an inversion, which with time reversal keeps every level twofold, so no band's spins are split.", "Coordinates of k are in the reciprocal axes of the conventional cell.", "The remaining notes are on the crystal's structure and ground state.", "r²SCAN puts Cu's and Ag's filled d levels too high, so such a compound's gap is typically 0.8 to 1.5 eV too narrow, and can close."], "values": {"r²SCAN_gap_without_the_coupling_eV": 3.43, "r²SCAN_gap_with_the_coupling_eV": 3.37, "valence_top_at": "near k = (0.67, −0.33, 0.37)", "conduction_bottom_at": "Γ", "valence_spin_splitting_meV": 0, "valence_spin_splitting_coefficient_α_eV_Å": 0, "conduction_spin_splitting_meV": 0, "conduction_spin_splitting_coefficient_α_eV_Å": 0}, "structure": {"cell": {"a": 5.044, "c": 8.418}, "sites": [["Ag", "2d", "1/3", "2/3", 0.3471], ["Zr", "1a", 0, 0, 0], ["P", "2d", "1/3", "2/3", 0.7886], ["O", "2d", "1/3", "2/3", 0.6105], ["O", "6g", 0.0654, 0.3631, 0.8544]], "relaxed_in": "r²SCAN", "starting_structure": "a calculated one, made by putting other elements into a structure from the Materials Project or the Crystallography Open Database and relaxing it with the learned potential PET-OMat"}, "ground_state": {"method": "r²SCAN", "program": "dft", "energy_above_hull_meV_per_atom": 51, "magnetic_order": "none"}, "notes_on_the_results": {"notes": ["Without the coupling, neither edge is a threefold level that lies clear of the other bands, so no split-off energy is given."]}, "run_times": {"this_property": ["r²SCAN+SOC single point with band energies (13 atoms, 75 k-points, with a search for the band edges over many further k-points): 10 s on 16 vCPUs (AMD EPYC)."]}}